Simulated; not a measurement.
{"formula": "C8H18Cl4N2O4Pt", "space_group": "P2_1/c", "property": "band gap", "method": {"name": "HSE06, without phonons or spin–orbit coupling, but for the values that name the coupling", "program": "dft", "known_error": ""}, "notes": ["If this gap lies between the filled and the empty d levels of Pt, excitations within that shell can absorb light far below it.", "The change that spin–orbit coupling makes to the gap is from HSE06 made self-consistent with it.", "Coordinates of k are in the reciprocal axes of the conventional cell."], "structure": {"cell": {"a": 8.061, "b": 10.069, "c": 10.67, "beta": 125.08}, "sites": [["N", "4e", 0.2317, 0.0812, 0.5285], ["H", "4e", 0.0226, 0.0165, 0.6534], ["H", "4e", 0.1351, 0.6142, 1.0118], ["H", "4e", 0.1773, 0.1772, 0.5095], ["H", "4e", 0.1372, 0.697, 0.3035], ["H", "4e", 0.291, 0.0703, 0.4657], ["H", "4e", 0.3372, 0.0501, 0.759], ["H", "4e", 0.3419, 0.6655, 0.6226], ["H", "4e", 0.4637, 0.2285, 0.2423], ["H", "4e", 0.4789, 0.528, 0.1998], ["Pt", "2a", 0, 0, 0], ["C", "4e", 0.0644, 0.5172, 0.9713], ["C", "4e", 0.3475, 0.698, 0.8207], ["C", "4e", 0.4018, 0.063, 0.6941], ["C", "4e", 0.4557, 0.6798, 0.7453], ["O", "4e", 0.2132, 0.7042, 0.2568], ["O", "4e", 0.3797, 0.6326, 0.9287], ["Cl", "4e", 0.1066, 0.1619, 0.1836], ["Cl", "4e", 0.2214, 0.0867, 0.9491]], "relaxed_in": "r²SCAN+rVV10", "starting_structure": "a measured one from the Crystallography Open Database"}, "values": {"band_gap_eV": 3.73, "gap_type": "indirect", "valence_top_at": "zone-boundary point k = (0.5, 0.5, 0)", "conduction_bottom_at": "Γ", "least_direct_gap_eV": 3.81, "least_direct_gap_at": "zone-boundary point k = (0.5, 0, 0)", "band_gap_with_spin_orbit_eV": 3.58, "least_direct_gap_with_spin_orbit_eV": 3.62}, "ground_state": {"method": "r²SCAN+rVV10", "program": "dft", "energy_above_hull_meV_per_atom": 134, "band_gap_eV": 2.47, "band_gap_with_spin_orbit_eV": 2.29, "magnetic_order": "none"}, "run_times": {"this_property": ["HSE06 single point with band energies (74 atoms, 20 k-points, bands at 7 k-points): 82 s on 32 vCPUs (Intel Xeon).", "HSE06 single point with band energies (74 atoms, 6 k-points, bands at 3 k-points): 34 s on 16 vCPUs (Intel Xeon).", "HSE06+SOC single point with band energies (74 atoms, 6 k-points, bands at 3 k-points): 4.5 min on 32 vCPUs (Intel Xeon).", "Together these used 3.3 vCPU-hours."]}}